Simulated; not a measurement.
{"property": "capture of carriers at a defect's level", "host": "α-Al₂O₃", "formula": "Al2O3", "space_group": "R-3c", "defect": "an interstitial C", "symbol": "C_i", "level": "(+4/+3)", "method": "Every value is calculated by DFT, and not measured, in our plane-wave PAW DFT code. Each is under its method's name: the screened hybrid HSE06; DD-r²SCAN, which is r²SCAN with a share of 1/ε∞ = 0.322 of unscreened exact exchange; the middle-range hybrid HISS; or plain r²SCAN, whose gap is too narrow. The cell has 190 sites, on r²SCAN's lattice, with one mean-value k-point and smooth cutoffs centred on 510 eV (HSE06 and HISS) and 540 eV (DD-r²SCAN and r²SCAN). Each charge's start came from a search of many sites, shapes and spins in r²SCAN and HSE06. HSE06 relaxed those starts. To find two states that a downhill path joins, one charge's structure is then given the other charge and relaxed. Each method relaxed both states at those spins, and followed each along the line through the minima, with closed shells kept unpolarised. Lower electronic states were searched for at both minima's structures, and not at the other points. The points take a looser SCF tolerance than the default, which moved a test's energy by under 0.2 meV. Where the carrier leaves its orbital on the defect, the difference of the two curves is extended as a straight line. Levels have Kumagai and Oba's correction (Phys. Rev. B 89, 195205), and count from that method's own band edges. The ions beyond the cell are added, as a second vibration that a point charge displaces, to the relaxation energies, Huang–Rhys factors, light, barriers and cross-sections. Cross-sections follow Alkauskas, Yan and Van de Walle (Phys. Rev. B 90, 075202), on each method's anharmonic curves. All take HSE06's electron–phonon coupling with the bands within 26 meV of the edge, uncorrected for the cell's charge, and a point charge's Sommerfeld factor at HSE06's harmonic mean mass. That analysis is by our own code. There is no spin–orbit coupling, dispersion term, vibrational entropy or narrowing of the gap by vibrations.", "lab_check": {"result": "This kind missed most of the marks that were set before it was compared with measurements. Only its levels passed. The figures are HSE06's, mostly for Si, Ge and GaN, and no gate oxide or silicon nitride was checked.", "levels": "Passed in HSE06 and DD-r²SCAN, and missed in the other two. 55 of 57 were found, and missed by 0.13 eV on average (10% of the gap), and by up to 0.67. DD-r²SCAN's missed by 0.13, HISS's by 0.18 and r²SCAN's by 0.28. Differences within a host missed by 0.14 eV, which is 90% of their mean size, though those over 0.2 eV had the right sign in 93% of pairs. The only three in oxides (Ga₂O₃ and ZnO) were all about 0.4 eV too shallow (34 to 71% of their depth). HSE06's gaps of GaN and AlN are 8% too narrow, and the other hybrids' 5 to 16% too wide. Oxides' gaps may be further off.", "relaxation_energies": "Missed. 20 were too large by 0.17 eV on average (53% of the measured mean), as an offset and not a factor, and the other hybrids' were larger still. In GaN about 0.07 eV of that comes from how the measured ones are defined. Changes within a host were good to 28%, and those over 0.1 eV had the right sign in 96% of pairs. Ten phonon energies were 37% too low, largely as they leave out the ions beyond the cell.", "light": "Missed. All 16 energies were too low, by 0.45 eV on average (17%; DD-r²SCAN's missed by 12% and HISS's by 11%) and by up to 1.3 in ZnO, though changes over 0.2 eV within a host all had the right sign. Ten widths in GaN were within 11% on average, but their order was unreliable.", "cross_sections": "Missed badly. 30 of 44 got a value. The 16 that release under three times their relaxation energy were off by a median factor of 10, and by up to 10⁵. The other 14 were off by a median factor of about 6,000, and by up to 10¹⁰ or more, nearly all too low, as were all 7 at attractive centres.", "barriers": "Missed. The cross-sections' own had a value for only 11, which missed by 0.02 eV on average, or as much as their size. Of the 16 classical barriers on the curves, 8 were under 0.1 eV, and the rest were 0.12 to 2.3 eV. So a high barrier or a small cross-section here doesn't show that the real capture is slow."}, "known_error": "A random sample, of 69 levels of 25 defects, was repeated in HSE06 in a cell about twice as large, at one k-point. In gaps over 2 eV the levels moved by 0.3% of the gap on average, the relaxation energies by 1.5% of their mean and the barriers by 5% of theirs. In narrower gaps those were 1.3%, 7% and 27%, the last mostly in a few cases. Cross-sections typically moved under twofold, but at worst by over 10⁵ (in Ge). By the later, fuller set of those repeats, about one in nine distances between the minima, and one in seven Huang–Rhys factors, moved by 10% or more. Searching 26 crossings in all coordinates changed their barriers by about 20% of their mean, and lowered 5 by over 0.1 eV. In a small cell, VASP's HSE06 repeated 172 sums of the two relaxation energies to 0.3% of their mean in the wider gaps, and to 0.5% in the narrower. In one more it ended in another electronic state, and was 55% higher. A barrier that rests on an extended curve is rough. Searching 47 defects again, with three times the random moves, found a state that was over 0.1 eV lower at 5 of their 154 stable charges (3%), all in oxides.", "definitions": "Q is the mass-weighted distance along the straight line from the higher charge's minimum (x = 0) to the lower's (x = 1). A charge's relaxation energy is its energy at the other's structure above its own minimum. Its phonon energy is from the cell's curvature along Q about that minimum, and its Huang–Rhys factor counts the phonons in its relaxation. A barrier on the curves is the least classical energy at which the two states meet, with the carrier at its band's edge. Tunnelling or a crossing off the line can make a real activation energy far lower, and a repulsive centre's field adds to it. Marcus's is (released − λ)²/4λ, for the mean relaxation energy λ, where the two are within twofold. A capture is inverted if it releases more than the final charge's relaxation energy. Light's energies are vertical ones, between the level and that band's edge. They're given where they lie in the gap and both charges keep the carrier on the defect, and don't show that it glows. A width is at half height, for a Gaussian. It takes one vibration along the line for all those in the cell, and so is narrower than they would give wherever soft and stiff ones both take part. A cross-section is for direct capture by many phonons alone, into one final structure, and is the coefficient over √(3kT/m), with the density-of-states mass. It leaves out capture through excited or hydrogen-like states, other vibrations, Auger capture and light, so a real one can be far larger. The carrier is taken to be in its band, though many oxides trap holes by themselves. A host's atom between the sites, with an empty site beside it, has sometimes just swung aside by about 1 Å, with its bonds whole. A small v is a vacancy.", "notes_with_values_in_HSE06_unless_they_name_another_method": ["Some of these results are doubtful; see the notes after them."], "band_gap_eV": {"HSE06": 8.11, "DD-r²SCAN": 10.15, "HISS": 9.45, "r²SCAN": 7.15}, "level_above_valence_band_eV": {"HSE06": 1.92, "DD-r²SCAN": 2.84, "HISS": 2.49, "r²SCAN": 0.96}, "distance_between_the_minima_u½Å": {"HSE06": 1.79, "DD-r²SCAN": 1.79, "HISS": 1.77, "r²SCAN": 1.78}, "longest_move_of_an_atom_Å": {"HSE06": 0.28, "DD-r²SCAN": 0.27, "HISS": 0.27, "r²SCAN": 0.28}, "part_of_each_relaxation_energy_from_ions_beyond_the_cell_eV": 0.39, "states": [{"charge": 4, "net_spin_μB": 0, "structure_in_HSE06": "One C lies between the sites, with 3 O at 1.27 to 1.28 Å. Of the host's other atoms, these have drawn apart: Al–O from 1.97 to 2.62 Å.", "relaxation_energy_eV": {"HSE06": 2.08, "DD-r²SCAN": 2.28, "HISS": 2.28, "r²SCAN": 1.83}, "phonon_energy_meV": {"HSE06": 69, "DD-r²SCAN": 72, "HISS": 72, "r²SCAN": 67}, "Huang_Rhys_factor": {"HSE06": 28.0, "DD-r²SCAN": 30.0, "HISS": 30.0, "r²SCAN": 25.0}}, {"charge": 3, "net_spin_μB": 1, "structure_in_HSE06": "One C lies between the sites, with 3 O at 1.36 to 1.38 Å and 1 Al at 2.24 Å. Of the host's other atoms, these have drawn apart: Al–O from 1.97 to 2.57 Å.", "relaxation_energy_eV": {"HSE06": 2.34, "DD-r²SCAN": 2.48, "HISS": 2.43, "r²SCAN": 2.32}, "phonon_energy_meV": {"HSE06": 78, "DD-r²SCAN": 80, "HISS": 81, "r²SCAN": 76}, "Huang_Rhys_factor": {"HSE06": 29.0, "DD-r²SCAN": 30.0, "HISS": 29.0, "r²SCAN": 29.0}}], "electron_capture": {"reaction": "C_i(+4) + e⁻ → C_i(+3)", "centre": "attractive", "energy_released_eV": {"HSE06": 6.19, "DD-r²SCAN": 7.31, "HISS": 6.96, "r²SCAN": 6.19}, "barrier_rests_on_an_extended_curve_in": "r²SCAN", "barrier_on_the_curves_eV": {"HSE06": "not found, as the level stops moving", "DD-r²SCAN": "not found, as the level stops moving", "HISS": "not found, as the level stops moving", "r²SCAN": "over 2.5"}, "Marcus's_barrier_eV": {"HSE06": 1.79, "DD-r²SCAN": "over 2.5", "HISS": 2.24, "r²SCAN": 2.05}, "emitted_light_eV": {"HSE06": 3.85, "DD-r²SCAN": 4.83, "HISS": 4.52, "r²SCAN": 3.87}, "its_width_at_0_K_eV": {"HSE06": 0.88, "DD-r²SCAN": 0.91, "HISS": 0.9, "r²SCAN": 0.89}, "absorbed_light_that_frees_the_carrier_eV": {"DD-r²SCAN": 9.59, "HISS": 9.24}, "doubts_on_the_cross_section": "An attractive centre often captures much faster through its hydrogen-like states.", "direct_multiphonon_cross_section_at_300_K_cm²": {"r²SCAN": "under 1e-24"}, "in_HSE06": {"coupling_eV_per_u½Å": 0.053, "coupling_taken_at": "C_i(+3)", "Sommerfeld_factor_at_300_K": 40.0}}, "hole_capture": {"reaction": "C_i(+3) + h⁺ → C_i(+4)", "centre": "repulsive", "energy_released_eV": {"HSE06": 1.92, "DD-r²SCAN": 2.84, "HISS": 2.49, "r²SCAN": 0.96}, "barrier_on_the_curves_eV": {"HSE06": 0.0, "DD-r²SCAN": 0.05, "HISS": 0.01, "r²SCAN": 0.15}, "Marcus's_barrier_eV": {"HSE06": 0.01, "DD-r²SCAN": 0.02, "HISS": 0.0, "r²SCAN": 0.15}, "emitted_light_eV": {"DD-r²SCAN": 0.56, "HISS": 0.21}, "absorbed_light_that_frees_the_carrier_eV": {"HSE06": 4.26, "DD-r²SCAN": 5.32, "HISS": 4.92, "r²SCAN": 3.28}, "doubts_on_the_cross_section": "A point charge overstates the repulsion of so heavy or weakly screened a carrier.", "direct_multiphonon_cross_section_at_300_K_cm²": {"HSE06": 4.3e-23, "DD-r²SCAN": 1.9e-23, "HISS": 4.1e-23, "r²SCAN": "under 1e-24"}, "its_range_among_the_hybrids_in_decades": 0.4, "in_HSE06": {"coupling_eV_per_u½Å": 0.012, "coupling_taken_at": "C_i(+4)", "Sommerfeld_factor_at_300_K": 5e-08, "coefficient_at_300_K_cm³_per_s": 3.4e-16, "cross_section_cm²": {"150 K": "under 1e-24", "450 K": 4.3e-22}, "its_activation_energy_near_300_K_eV": 0.16}}, "agreement_between_methods": {"the_level_lies": {"in the gap's lower half": "HSE06, DD-r²SCAN, HISS and r²SCAN"}, "the_electron's_capture_is": {"inverted": "HSE06, DD-r²SCAN, HISS and r²SCAN"}, "the_hole's_capture_is": {"not inverted": "HSE06 and r²SCAN", "inverted": "DD-r²SCAN and HISS"}, "range_of_λ_among_the_hybrids_as_percent_of_its_mean": 7}, "atoms_in_HSE06": {"orbital_that_takes_the_carrier": "By Löwdin's projections at x = 0.5 and one k-point, which can make like atoms differ, it has 56% on C1 (mostly p), 10% on O1 (mostly p), 9% on O2 (mostly p) and 9% on O3 (mostly p), and 0% on the half of the atoms that is furthest from the defect.", "bonds_and_near_distances_that_change_most_Å_from_+4_to_+3": ["O2–Al3 2.350 → 2.170", "Al2–O1 2.103 → 1.947", "O3–Al2 2.291 → 2.173", "O2–C1 1.275 → 1.377", "O1–C1 1.267 → 1.364", "O2–Al4 2.394 → 2.310"], "columns": "atom | place at x = 0, in Å from the defect's middle | move to x = 1, in Å | moments at x = 0 and 1, in μB | Bader charges likewise", "nearest_atoms": ["C1 | 0.00 0.00 0.00 | -0.15 0.17 0.17 | 0.00 0.51 | 2.40 1.64", "O1 | -1.05 -0.41 -0.58 | -0.04 -0.08 0.01 | 0.00 0.09 | -1.43 -1.46", "O2 | 0.81 0.72 -0.66 | 0.06 -0.07 0.03 | 0.00 0.08 | -1.44 -1.46", "O3 | 0.31 -0.45 1.16 | -0.01 -0.11 0.07 | 0.00 0.10 | -1.46 -1.47", "Al1 | -0.67 0.96 -1.96 | 0.04 -0.06 0.06 | 0.00 0.01 | 2.58 2.58", "O4 | 1.11 -1.87 -0.74 | 0.03 -0.02 -0.03 | 0.00 0.00 | -1.69 -1.71", "Al2 | -0.49 -2.32 0.10 | 0.01 0.09 -0.03 | 0.00 0.01 | 2.58 2.58", "Al3 | 2.19 -0.69 0.62 | -0.10 0.00 -0.05 | 0.00 0.01 | 2.58 2.58", "Al4 | 1.87 -0.73 -2.24 | -0.02 0.01 0.04 | 0.00 0.01 | 2.58 2.58"]}, "curves_in_HSE06": {"columns": "x | Q in u½Å | the cell's energy in eV above its own minimum, of C_i(+4) | of C_i(+3). Brackets mark a point that the curve leaves out, as one charge's electrons are changing their state there or before it, and a dash one that wasn't obtained.", "points": ["-1.23 | -2.20 | 2.594 | (6.275)", "-0.89 | -1.59 | 1.391 | 4.893", "-0.57 | -1.03 | 0.593 | 3.811", "-0.28 | -0.50 | 0.140 | 2.844", "0.00 | 0.00 | 0.000 | 1.948", "0.25 | 0.45 | 0.114 | 1.186", "0.50 | 0.90 | 0.451 | 0.557", "0.75 | 1.34 | 0.986 | 0.143", "1.00 | 1.79 | 1.685 | 0.000", "1.25 | 2.24 | 2.501 | 0.142", "1.51 | 2.71 | 3.469 | 0.591", "1.79 | 3.21 | 4.605 | 1.380", "2.11 | 3.78 | (5.966) | 2.572"]}, "repeats": {"HSE06_in_80_sites_at_one_k_point": {"level_above_valence_band_eV": 1.92, "distance_u½Å": 1.69, "relaxation_energies_eV": [2.12, 2.33], "barriers_eV": {"electron": "not found, as the level stops moving", "hole": 0.01}, "sum_of_that_cell's_own_two_relaxation_energies_at_those_structures_eV": {"HSE06 in our DFT code": 3.398, "HSE06 in VASP 6.6.1, at 600 eV": 3.391, "the RPA on HSE06's orbitals, in our DFT code, for which one k-point is rough, above all in a narrow gap": 3.562}}, "HSE06_in_380_sites_at_one_k_point": {"level_above_valence_band_eV": 1.97, "distance_u½Å": 1.86, "relaxation_energies_eV": [2.07, 2.35], "barriers_eV": {"electron": "over 2.5", "hole": 0.0}, "cross_sections_at_300_K_cm²": {"electron": "under 1e-24", "hole": 2.9e-23}}}, "host_crystal": {"primitive_cell_Å": ["-4.7596 0.0000 0.0000", "2.3798 -4.1219 0.0000", "-2.3798 1.3740 4.3321"], "supercell_matrix": [[-2, -3, -1], [0, 2, -1], [3, 0, -1]], "nearest_image_Å": 12.7, "means_over_directions_in_r²SCAN": {"optical_permittivity": 3.1, "static_permittivity": 10.1, "mean_longitudinal_optical_phonon_meV": 108}, "masses_of_one_band_and_valley_in_HSE06": {"electron": {"density_of_states": 0.38, "harmonic_mean": 0.38}, "hole": {"density_of_states": 2.1, "harmonic_mean": 0.9}}}, "notes_on_the_results": {"notes_with_values_in_HSE06_unless_they_name_another_method": ["This C_i(+4) lies 0.14 eV above the lowest that was found at that charge, and so is metastable. The level between the two charges' lowest states is at 2.06 eV from the valence band's edge.", "The search for starts, in HSE06 or r²SCAN, met a state well under its own lowest C_i(+4), at this charge or another, in which the host had rearranged further or another defect had formed. That state wasn't taken as a start.", "The search for starts, in HSE06 or r²SCAN, met a state well under its own lowest C_i(+3), at this charge or another, in which the host had rearranged further or another defect had formed. That state wasn't taken as a start.", "In HSE06, DD-r²SCAN, HISS and r²SCAN the charge correction of C_i(+4) is large or fits poorly, so the level is less sure.", "In HSE06, DD-r²SCAN and HISS the level stops moving along the line before it reaches the conduction band. An excited state, which an extended curve may follow, or other motions could still take it there, so this doesn't show that electrons are captured slowly."]}, "run_times": ["HSE06 relaxation and search for lower electronic states in our DFT code, 4 runs (191 atoms): 20 to 29 s each on one H200.", "HSE06 in our DFT code: both charges' relaxations, the points of both curves, and the searches for lower electronic states, 2 runs (81 to 191 atoms): 63 to 156 s each on one H200.", "HSE06 relaxation of the perfect supercell, and band edges in the primitive cell, in our DFT code, 3 runs (80 to 380 atoms): 9 to 22 s each on one H200.", "HSE06 electron–phonon couplings with the band edges in our DFT code, 2 runs (191 to 381 atoms): 110 to 337 s each on one H200.", "DD-r²SCAN in our DFT code: both charges' relaxations, the points of both curves, and the searches for lower electronic states (191 atoms): 226 s on one H200.", "DD-r²SCAN relaxation of the perfect supercell, and band edges in the primitive cell, in our DFT code (190 atoms): 14 s on one H200.", "HISS in our DFT code: both charges' relaxations, the points of both curves, and the searches for lower electronic states (191 atoms): 186 s on one H200.", "HISS relaxation of the perfect supercell, and band edges in the primitive cell, in our DFT code (190 atoms): 28 s on one H200.", "r²SCAN in our DFT code: both charges' relaxations, the points of both curves, and the searches for lower electronic states (191 atoms): 573 s on 32 vCPUs (AMD EPYC).", "r²SCAN relaxation of the perfect supercell, and band edges in the primitive cell, in our DFT code (190 atoms): 12 s on 32 vCPUs (AMD EPYC).", "HSE06 in our DFT code: both charges' relaxations, the points of both curves, and the searches for lower electronic states (381 atoms): 408 s on one H100.", "two points in the RPA on HSE06's orbitals in our DFT code, in the small cell, 2 runs (81 atoms): 69 to 118 s each on one H200."]}